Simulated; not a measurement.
{"material": "ScPd on O-terminated diamond(001)", "family": "contacts to diamond", "design": {"semiconductor": "diamond", "face": "(001)", "contact": "ScPd", "termination": "O"}, "name": "ScPd on O-terminated diamond(001)", "semiconductor": "diamond", "semiconductor_face": "(001)", "contact": "ScPd", "contact_structure": "relaxed from COD 1523179", "contact_space_group": "Pm-3m", "spin": "none, so any magnetic order is left out", "terminating_element": "O", "segregated_element": null, "method": "Periodic cells of alternating semiconductor and contact, each with two interfaces and its own orientation of the contact, which takes the strain. The learned potential PET-MAD chose each cell's endings and arrangement. Our DFT code then relaxed all but the semiconductor's middle in r²SCAN (PAW, 480 eV). A barrier joins r²SCAN's Fermi level to the bulk's HSE06 band edges through the electrostatic potential in that middle, with spin–orbit coupling in the valence edge. It and the interface energy are means of the cell's two interfaces. The interface energy is against the bulk semiconductor and the strained contact, whose strain energy is the learned potential's, at the chemical potentials given, which are in the middle of any range that is left free, and against the pure element for any added atoms. That with no reservoir has each cell at the potentials that favour it least, of those that the two crystals allow. A relaxation has settled once its forces are under 0.12 eV/Å and the next step promises under 0.03 eV, or once they are under 0.35 eV/Å and two steps have gained under 0.03 eV.", "check_against_measurements": {"summary": "This method failed its comparison with measurements on such contacts. Against published hole barriers of 38 contacts on bare or terminated diamond, it was 0.62 eV off (root mean square), and 0.31 eV too high on average. The difference between two contacts or terminations was 0.66 eV off, which ties with the 0.67 eV of predicting none. Compounds and interface energies are unchecked. That comparison came before terminated faces were made to keep their order, and a rerun of most of those cases was no better. The calculated gap is 5.30 eV, against a measured 5.47 (as quoted by Baumann and Nemanich, Journal of Applied Physics 83, 2072, 1998). So these values are this method's, and aren't known to be a real contact's.", "properties": {}}, "notes": ["with one cell, the barrier is that of the arrangement found, and another search could give a different one", "the interface energy includes the added atoms' binding, against their own gas or crystal, so it can be negative", "every interface is clean and at 0 K; the search lets the outer 3 to 4 Å of each crystal mix, which for a reactive metal can take up most or all of the contact, as that may be only 11 Å thick", "the search is short and can miss the lowest arrangement, and the barriers have no image lowering or band bending", "the k-mesh is shifted to leave out the zone's centre, so states at a band's very edge aren't sampled; a negative barrier means that the Fermi level lies in the band, and its size is rough", "VASP supplied the band edges' small steps from the k-mesh to the true extrema, and the spin–orbit shift", "each face has one terminating atom for each of its outer atoms, and the search favoured arrangements that keep that layer on it under the contact"], "electron_barrier_eV": 3.15, "hole_barrier_eV": 2.15, "hse06_band_gap_eV": 5.3, "interface_energy_J_per_m2": -6.23, "interface_energy_with_no_reservoir_J_per_m2": -5.49, "values_are": "means over the cells", "cells_without_a_result": 0, "barrier_standard_error_eV": 0.52, "barrier_standard_error_is": "from the 0.52 eV by which such a contact's cells usually scatter", "chemical_potentials_against_the_elements_eV": {"C": 0.0, "Sc": -0.93, "Pd": -0.93}, "cells": [{"contact_face": "(100)", "contact_strains_percent": [-3.3, -3.3], "area_angstrom2": 50.7, "formula": "C144O16Pd20Sc25", "electron_barrier_eV": 3.15, "hole_barrier_eV": 2.15, "interface_energy_J_per_m2": -6.23, "rough_electron_barriers_at_the_semiconductors_upper_and_lower_faces_from_the_field_in_its_middle_eV": [3.27, 3.02], "k_mesh": [4, 4, 1], "largest_force_eV_per_angstrom": 0.286, "relaxation_settled": true, "thickest_mixed_layer_angstrom": 0.0, "contact_atoms": 45, "contact_atoms_over_3.6_angstrom_from_the_semiconductors": 35, "structure_from_the_learned_potential": {"lattice_angstrom": [[5.035, 5.035, 0.0], [-5.035, 5.035, 0.0], [-0.076, 1.635, 34.105]], "species": ["Pd", "Pd", "Pd", "Pd", "Pd", "Sc", "Sc", "Sc", "Sc", "Sc", "O", "O", "O", "O", "O", "O", "O", "O", "C", "C", "C", "C", "C", "C", "C", "C", "C", "C", "C", "C", "C", "C", "C", "C", "C", "C", "C", "C", "C", "C", "C", "C", "C", "C", "C", "C", "C", "C", "C", "C", "C", "C", "C", "C", "C", "C", "C", "C", "C", "C", "C", "C", "C", "C", "C", "C", "C", "C", "C", "C", "C", "C", "C", "C", "C", "C", "C", "C", "C", "C", "C", "C", "C", "C", "C", "C", "C", "C", "C", "C", "C", "C", "C", "C", "C", "C", "C", "C", "C", "C", "C", "C", "C", "C", "C", "C", "C", "C", "C", "C", "C", "C", "C", "C", "C", "C", "C", "C", "C", "C", "C", "C", "C", "C", "C", "C", "C", "C", "C", "C", "C", "C", "C", "C", "C", "C", "C", "C", "C", "C", "C", "C", "C", "C", "C", "C", "C", "C", "C", "C", "C", "C", "C", "C", "C", "C", "C", "C", "C", "C", "C", "C", "O", "O", "O", "O", "O", "O", "O", "O", "Sc", "Sc", "Sc", "Sc", "Sc", "Pd", "Pd", "Pd", "Pd", "Pd", "Sc", "Sc", "Sc", "Sc", "Sc", "Pd", "Pd", "Pd", "Pd", "Pd", "Sc", "Sc", "Sc", "Sc", "Sc", "Pd", "Pd", "Pd", "Pd", "Pd", "Sc", "Sc", "Sc", "Sc", "Sc"], "cartesian_positions_angstrom": [[-2.664, 4.401, -11.687], [0.164, 3.139, -11.685], [4.324, 5.215, -11.632], [-1.782, 7.362, -11.63], [1.275, 6.294, -11.487], [1.267, 1.255, -9.747], [1.498, 4.057, -9.592], [1.036, 8.523, -9.594], [-1.044, 6.151, -9.319], [3.579, 6.438, -9.324], [-4.988, 5.044, -8.462], [-2.567, 5.031, -8.451], [2.479, 2.499, -8.457], [0.061, 2.535, -8.455], [0.145, 4.975, -8.349], [2.38, 7.599, -8.35], [-0.072, 7.531, -8.273], [2.604, 5.062, -8.278], [-2.953, 5.034, -7.092], [-4.595, 5.036, -7.095], [0.449, 2.523, -7.091], [2.092, 2.518, -7.09], [0.484, 5.032, -7.02], [2.039, 7.553, -7.025], [2.112, 5.044, -7.002], [0.413, 7.547, -6.992], [0.074, 1.262, -6.272], [-2.588, 6.288, -6.266], [0.092, 3.771, -6.245], [-2.599, 3.781, -6.251], [0.07, 8.824, -6.23], [2.455, 3.772, -6.234], [0.083, 6.289, -6.209], [2.436, 6.301, -6.211], [-1.256, 3.771, -5.438], [-1.259, 6.292, -5.411], [-1.255, 1.258, -5.406], [3.782, 3.779, -5.409], [-3.776, 6.296, -5.292], [1.267, 3.765, -5.266], [-3.772, 3.794, -5.26], [1.258, 6.297, -5.244], [-1.262, 7.552, -4.494], [-1.263, 5.027, -4.506], [3.774, 5.034, -4.49], [-1.25, 2.526, -4.501], [1.258, 2.511, -4.417], [1.256, 7.559, -4.402], [-3.78, 5.047, -4.416], [1.265, 5.032, -4.403], [0.0, 0.0, -3.561], [0.0, 2.518, -3.561], [-2.518, 2.518, -3.561], [-2.518, 5.036, -3.561], [2.518, 2.518, -3.561], [2.518, 5.036, -3.561], [0.0, 5.036, -3.561], [0.0, 7.553, -3.561], [0.0, 1.259, -2.67], [0.0, 3.777, -2.67], [-2.518, 3.777, -2.67], [-2.518, 6.294, -2.67], [2.518, 3.777, -2.67], [2.518, 6.294, -2.67], [0.0, 6.294, -2.67], [0.0, 8.812, -2.67], [-3.777, 3.777, -1.78], [1.259, 1.259, -1.78], [-1.259, 1.259, -1.78], [-1.259, 3.777, -1.78], [-1.259, 6.294, -1.78], [3.777, 3.777, -1.78], [1.259, 3.777, -1.78], [1.259, 6.294, -1.78], [-3.777, 5.036, -0.89], [1.259, 2.518, -0.89], [-1.259, 2.518, -0.89], [-1.259, 5.036, -0.89], [-1.259, 7.553, -0.89], [3.777, 5.036, -0.89], [1.259, 5.036, -0.89], [1.259, 7.553, -0.89], [-2.518, 2.518, 0.0], [-2.518, 5.036, 0.0], [0.0, 0.0, 0.0], [0.0, 2.518, 0.0], [0.0, 5.036, 0.0], [0.0, 7.553, 0.0], [2.518, 2.518, 0.0], [2.518, 5.036, 0.0], [-2.518, 3.777, 0.89], [-2.518, 6.294, 0.89], [0.0, 1.259, 0.89], [0.0, 3.777, 0.89], [0.0, 6.294, 0.89], [0.0, 8.812, 0.89], [2.518, 3.777, 0.89], [2.518, 6.294, 0.89], [-1.259, 1.259, 1.78], [-1.259, 3.777, 1.78], [-3.777, 3.777, 1.78], [1.259, 1.259, 1.78], [1.259, 3.777, 1.78], [1.259, 6.294, 1.78], [-1.259, 6.294, 1.78], [3.777, 3.777, 1.78], [-1.259, 2.518, 2.67], [-1.259, 5.036, 2.67], [-3.777, 5.036, 2.67], [1.259, 2.518, 2.67], [1.259, 5.036, 2.67], [1.259, 7.553, 2.67], [-1.259, 7.553, 2.67], [3.777, 5.036, 2.67], [0.0, 0.0, 3.561], [0.0, 2.518, 3.561], [-2.518, 2.518, 3.561], [-2.518, 5.036, 3.561], [2.518, 2.518, 3.561], [2.518, 5.036, 3.561], [0.0, 5.036, 3.561], [0.0, 7.553, 3.561], [2.522, 6.291, 4.441], [-2.506, 6.296, 4.443], [2.533, 3.775, 4.447], [-0.003, 1.259, 4.454], [-0.01, 8.81, 4.452], [-0.015, 3.781, 4.448], [-2.51, 3.776, 4.444], [-0.008, 6.293, 4.452], [1.271, 1.259, 5.293], [1.256, 8.814, 5.293], [1.256, 3.778, 5.296], [1.263, 6.297, 5.291], [-1.266, 6.301, 5.389], [-1.258, 3.78, 5.384], [3.767, 6.301, 5.388], [3.782, 3.775, 5.392], [1.256, 7.55, 6.15], [-3.783, 5.041, 6.152], [1.256, 2.517, 6.154], [1.253, 5.038, 6.155], [-1.268, 5.035, 6.312], [3.766, 5.036, 6.311], [-1.264, 7.558, 6.319], [-1.267, 2.523, 6.318], [-4.956, 5.055, 7.118], [2.417, 7.558, 7.125], [0.074, 7.55, 7.118], [2.425, 5.036, 7.127], [0.08, 2.508, 7.12], [-2.605, 5.032, 7.143], [0.071, 5.053, 7.122], [2.434, 2.526, 7.138], [0.376, 8.818, 7.878], [0.401, 3.772, 7.893], [2.131, 6.308, 7.914], [-2.915, 6.301, 7.923], [-3.04, 3.773, 7.983], [0.474, 1.263, 7.987], [0.467, 6.293, 7.975], [2.037, 3.791, 7.978], [2.753, 6.367, 9.106], [-0.198, 8.831, 9.117], [-0.143, 3.689, 9.154], [-2.395, 6.322, 9.229], [0.184, 1.232, 9.342], [-2.825, 3.824, 9.365], [0.171, 6.22, 9.386], [2.298, 3.814, 9.392], [-1.333, 4.758, 10.226], [-1.178, 7.621, 10.251], [0.923, 2.698, 10.584], [-4.346, 4.79, 10.631], [1.977, 5.748, 10.658], [-2.729, 6.033, 12.459], [3.258, 3.969, 12.519], [-0.883, 1.839, 12.489], [0.177, 4.822, 12.554], [1.109, 7.843, 12.535], [2.198, 5.901, 14.135], [1.181, 2.879, 14.1], [-4.813, 4.936, 14.084], [-0.814, 6.938, 14.1], [-1.863, 3.892, 14.014], [-0.834, 1.889, 15.838], [3.22, 3.909, 15.811], [-2.821, 5.912, 15.804], [1.2, 7.938, 15.828], [0.161, 4.893, 15.796], [2.186, 5.898, 17.52], [1.2, 2.891, 17.498], [-4.839, 4.918, 17.508], [-0.819, 6.928, 17.508], [-1.827, 3.893, 17.495], [-0.841, 1.864, 19.199], [3.226, 3.92, 19.204], [-2.801, 5.907, 19.192], [1.193, 7.927, 19.191], [0.151, 4.909, 19.194], [2.16, 5.902, 20.948], [1.194, 2.887, 20.856], [-4.809, 4.909, 20.94], [-0.778, 6.961, 20.95], [-1.866, 3.852, 20.945]]}, "structure_relaxed_in_r2scan": {"lattice_angstrom": [[5.035, 5.035, 0.0], [-5.035, 5.035, 0.0], [-0.098, 1.597, 33.932]], "species": ["Pd", "Pd", "Pd", "Pd", "Pd", "Sc", "Sc", "Sc", "Sc", "Sc", "O", "O", "O", "O", "O", "O", "O", "O", "C", "C", "C", "C", "C", "C", "C", "C", "C", "C", "C", "C", "C", "C", "C", "C", "C", "C", "C", "C", "C", "C", "C", "C", "C", "C", "C", "C", "C", "C", "C", "C", "C", "C", "C", "C", "C", "C", "C", "C", "C", "C", "C", "C", "C", "C", "C", "C", "C", "C", "C", "C", "C", "C", "C", "C", "C", "C", "C", "C", "C", "C", "C", "C", "C", "C", "C", "C", "C", "C", "C", "C", "C", "C", "C", "C", "C", "C", "C", "C", "C", "C", "C", "C", "C", "C", "C", "C", "C", "C", "C", "C", "C", "C", "C", "C", "C", "C", "C", "C", "C", "C", "C", "C", "C", "C", "C", "C", "C", "C", "C", "C", "C", "C", "C", "C", "C", "C", "C", "C", "C", "C", "C", "C", "C", "C", "C", "C", "C", "C", "C", "C", "C", "C", "C", "C", "C", "C", "C", "C", "C", "C", "C", "C", "O", "O", "O", "O", "O", "O", "O", "O", "Sc", "Sc", "Sc", "Sc", "Sc", "Pd", "Pd", "Pd", "Pd", "Pd", "Sc", "Sc", "Sc", "Sc", "Sc", "Pd", "Pd", "Pd", "Pd", "Pd", "Sc", "Sc", "Sc", "Sc", "Sc", "Pd", "Pd", "Pd", "Pd", "Pd", "Sc", "Sc", "Sc", "Sc", "Sc"], "cartesian_positions_angstrom": [[-2.61, 4.442, -11.617], [0.102, 3.101, -11.619], [4.305, 5.175, -11.58], [-1.772, 7.42, -11.578], [1.28, 6.305, -11.449], [1.262, 1.259, -9.714], [1.528, 4.105, -9.672], [0.992, 8.486, -9.67], [-1.031, 6.14, -9.35], [3.555, 6.448, -9.351], [-4.961, 5.035, -8.446], [-2.55, 5.048, -8.42], [2.45, 2.52, -8.45], [0.04, 2.505, -8.418], [0.153, 4.967, -8.358], [2.373, 7.625, -8.36], [-0.079, 7.519, -8.275], [2.604, 5.068, -8.278], [-2.947, 5.037, -7.084], [-4.591, 5.031, -7.09], [0.44, 2.518, -7.082], [2.084, 2.523, -7.092], [0.485, 5.029, -7.032], [2.042, 7.56, -7.033], [2.115, 5.049, -7.004], [0.411, 7.539, -7.001], [0.077, 1.259, -6.262], [-2.591, 6.296, -6.265], [0.084, 3.772, -6.244], [-2.6, 3.784, -6.244], [0.07, 8.816, -6.233], [2.45, 3.773, -6.233], [0.079, 6.285, -6.209], [2.443, 6.302, -6.209], [-1.257, 3.778, -5.434], [-1.262, 6.292, -5.423], [-1.253, 1.262, -5.415], [3.778, 3.775, -5.413], [-3.772, 6.294, -5.277], [1.261, 3.767, -5.259], [-3.777, 3.788, -5.26], [1.261, 6.295, -5.239], [-1.258, 7.548, -4.493], [-1.262, 5.034, -4.502], [3.777, 5.035, -4.491], [-1.257, 2.524, -4.5], [1.259, 2.515, -4.413], [1.257, 7.558, -4.402], [-3.776, 5.039, -4.412], [1.26, 5.033, -4.401], [0.0, 0.0, -3.561], [0.0, 2.518, -3.561], [-2.518, 2.518, -3.561], [-2.518, 5.036, -3.561], [2.518, 2.518, -3.561], [2.518, 5.036, -3.561], [0.0, 5.036, -3.561], [0.0, 7.553, -3.561], [0.0, 1.259, -2.67], [0.0, 3.777, -2.67], [-2.518, 3.777, -2.67], [-2.518, 6.294, -2.67], [2.518, 3.777, -2.67], [2.518, 6.294, -2.67], [0.0, 6.294, -2.67], [0.0, 8.812, -2.67], [-3.777, 3.777, -1.78], [1.259, 1.259, -1.78], [-1.259, 1.259, -1.78], [-1.259, 3.777, -1.78], [-1.259, 6.294, -1.78], [3.777, 3.777, -1.78], [1.259, 3.777, -1.78], [1.259, 6.294, -1.78], [-3.777, 5.036, -0.89], [1.259, 2.518, -0.89], [-1.259, 2.518, -0.89], [-1.259, 5.036, -0.89], [-1.259, 7.553, -0.89], [3.777, 5.036, -0.89], [1.259, 5.036, -0.89], [1.259, 7.553, -0.89], [-2.518, 2.518, 0.0], [-2.518, 5.036, 0.0], [0.0, 0.0, 0.0], [0.0, 2.518, 0.0], [0.0, 5.036, 0.0], [0.0, 7.553, 0.0], [2.518, 2.518, 0.0], [2.518, 5.036, 0.0], [-2.518, 3.777, 0.89], [-2.518, 6.294, 0.89], [0.0, 1.259, 0.89], [0.0, 3.777, 0.89], [0.0, 6.294, 0.89], [0.0, 8.812, 0.89], [2.518, 3.777, 0.89], [2.518, 6.294, 0.89], [-1.259, 1.259, 1.78], [-1.259, 3.777, 1.78], [-3.777, 3.777, 1.78], [1.259, 1.259, 1.78], [1.259, 3.777, 1.78], [1.259, 6.294, 1.78], [-1.259, 6.294, 1.78], [3.777, 3.777, 1.78], [-1.259, 2.518, 2.67], [-1.259, 5.036, 2.67], [-3.777, 5.036, 2.67], [1.259, 2.518, 2.67], [1.259, 5.036, 2.67], [1.259, 7.553, 2.67], [-1.259, 7.553, 2.67], [3.777, 5.036, 2.67], [0.0, 0.0, 3.561], [0.0, 2.518, 3.561], [-2.518, 2.518, 3.561], [-2.518, 5.036, 3.561], [2.518, 2.518, 3.561], [2.518, 5.036, 3.561], [0.0, 5.036, 3.561], [0.0, 7.553, 3.561], [2.525, 6.294, 4.449], [-2.506, 6.293, 4.446], [2.526, 3.777, 4.451], [-0.008, 1.259, 4.454], [-0.006, 8.813, 4.451], [-0.006, 3.776, 4.453], [-2.505, 3.776, 4.451], [-0.004, 6.295, 4.455], [1.267, 1.26, 5.29], [1.259, 8.811, 5.294], [1.259, 3.775, 5.299], [1.265, 6.296, 5.299], [-1.262, 6.293, 5.388], [-1.252, 3.775, 5.392], [3.769, 6.292, 5.389], [3.78, 3.782, 5.387], [1.258, 7.554, 6.15], [-3.775, 5.04, 6.14], [1.265, 2.513, 6.147], [1.266, 5.035, 6.15], [-1.26, 5.034, 6.317], [3.781, 5.037, 6.32], [-1.256, 7.556, 6.311], [-1.261, 2.515, 6.318], [-4.95, 5.044, 7.125], [2.434, 7.567, 7.129], [0.076, 7.543, 7.134], [2.442, 5.036, 7.137], [0.086, 2.505, 7.127], [-2.601, 5.029, 7.126], [0.083, 5.047, 7.133], [2.444, 2.523, 7.132], [0.39, 8.813, 7.895], [0.411, 3.768, 7.901], [2.135, 6.31, 7.92], [-2.901, 6.294, 7.911], [-3.032, 3.786, 7.985], [0.497, 1.252, 7.989], [0.484, 6.287, 7.996], [2.039, 3.781, 7.992], [2.76, 6.355, 9.104], [-0.162, 8.831, 9.144], [-0.124, 3.702, 9.159], [-2.318, 6.316, 9.162], [0.262, 1.231, 9.348], [-2.796, 3.841, 9.351], [0.195, 6.232, 9.392], [2.3, 3.788, 9.386], [-1.323, 4.789, 10.218], [-1.194, 7.626, 10.247], [0.887, 2.716, 10.638], [-4.346, 4.778, 10.692], [1.994, 5.777, 10.709], [-2.701, 6.072, 12.42], [3.245, 3.962, 12.504], [-0.917, 1.775, 12.473], [0.155, 4.78, 12.558], [1.028, 7.758, 12.515], [2.172, 5.867, 14.126], [1.154, 2.855, 14.066], [-4.826, 4.912, 14.042], [-0.841, 6.908, 14.098], [-1.914, 3.86, 13.931], [-0.856, 1.852, 15.799], [3.198, 3.878, 15.783], [-2.828, 5.891, 15.759], [1.181, 7.918, 15.795], [0.125, 4.844, 15.751], [2.16, 5.868, 17.448], [1.176, 2.857, 17.434], [-4.858, 4.894, 17.427], [-0.832, 6.895, 17.441], [-1.856, 3.854, 17.412], [-0.861, 1.82, 19.095], [3.2, 3.893, 19.082], [-2.802, 5.886, 19.074], [1.165, 7.905, 19.101], [0.115, 4.862, 19.07], [2.121, 5.87, 20.818], [1.173, 2.858, 20.774], [-4.823, 4.887, 20.817], [-0.788, 6.94, 20.832], [-1.902, 3.815, 20.809]]}}], "notes_on_the_results": {"notes": ["the search could add or remove atoms at the chemical potentials given, as if from a reservoir, and the interface energy includes what that gained; had the two crystals been their only source, with pure elements left over, the same cells would give −5.49 J/m², or less if those elements reacted in turn"]}, "run_times": ["structure search with the learned potential PET-MAD, 2 runs (205 to 252 atoms): 1,658 to 1,978 s each on 16 vCPUs (AMD EPYC).", "r²SCAN relaxation in our DFT code (205 atoms): 441 s on 16 vCPUs (AMD EPYC).", "r²SCAN single point in our DFT code (205 atoms): 667 s on 16 vCPUs (AMD EPYC)."]}